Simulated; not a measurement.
{"formula": "La2O2(SeO4)", "space_group": "C2/c", "property": "lattice thermal conductivity", "of": {"temperature_K": 600}, "method": {"name": "the phonons' Boltzmann equation with three-phonon, four-phonon and isotope scattering, and wave-like tunnelling between branches, on forces from r²SCAN", "program": "The DFT code, phono3py 4.13 and FourPhonon 1.3, with our own scripts for the force constants", "known_error": "In our test of r²SCAN near 300 K on 7 crystals with such strongly damped phonons, it was typically a factor of 1.4 from the measured value, and mostly too low."}, "notes": ["The crystal is taken as perfectly ordered, and any mixing of its elements on one kind of site, as in a solid solution, would usually lower the conductivity, and greatly if their masses differ widely.", "The conductivity is a mean over directions, for the perfect lattice as it is at 0 K, whether or not that survives to this temperature.", "The force constants were fitted to the forces in 78 randomly displaced supercells, with Born charges found by perturbation theory with r²SCAN.", "The strongest bonds set the cubic forces' share, which says little of a loosely held atom.", "The carriers' medians are weighted by the heat that each mode carries, and that of the free path needn't be the product of the other two. These medians follow whichever modes still carry the heat, so more scattering can raise them.", "Branches are counted from the lowest at each wavevector.", "The phonons' mesh has 462 wavevectors, and a listed mode's share of the heat is that of all its equivalent wavevectors together. The modes nearest Γ also stand for the longer waves that the mesh misses, so their shares, and those of the lowest frequencies, depend on the mesh.", "Tunnelling between branches is in the conductivity, and is left out of the shares of the heat and of the medians.", "Wavevectors q are in the reciprocal axes of the conventional cell.", "The remaining notes are on the crystal's structure and ground state.", "The gap in r²SCAN is typically 20 to 30% too narrow, by our tests."], "caution": "Some of these results are doubtful; see the notes after them.", "values": {"conductivity_W_per_m_K": 2.0, "conductivity_by_axis_W_per_m_K": {"a": 1.5, "b": 2.2, "c": 2.4}, "principal_conductivities_W_per_m_K": [1.4, 2.2, 2.4], "isotopically_pure_conductivity_W_per_m_K": 2.0, "conductivity_in_100_nm_grains_W_per_m_K": 1.8, "conductivity_by_axis_within_one_100_nm_grain_W_per_m_K": {"a": 1.3, "b": 2.0, "c": 2.1}, "frequency_below_which_heat_is_carried_in_100_nm_grains_cm-1": {"50%": 71, "90%": 323}, "percent_of_heat_by_the_lowest_three_branches_in_100_nm_grains": 58, "lattice_thermal_diffusivity_mm2_per_s": 0.76, "isochoric_heat_capacity_MJ_per_m3_K": 2.66, "heat_carriers": {"median_free_path_nm": 7.9, "median_speed_km_per_s": 2.4, "median_lifetime_ps": 2.9, "percent_of_heat_capacity_that_carries_half_the_heat": 1.2}, "frequency_below_which_heat_is_carried_cm-1": {"50%": 60, "90%": 292}, "percent_of_heat_by_frequency_cm-1": {"0 to 50": 38, "50 to 100": 35, "100 to 150": 11, "150 to 200": 4, "200 to 250": 1, "250 to 300": 1, "300 to 350": 4, "350 to 400": 2, "over 400": 4}, "percent_of_heat_by_branch": {"1": 22, "2": 21, "3": 21, "4": 4, "5": 3, "6": 2, "7 to 54": 26}, "modes_that_carry_the_most_heat": [{"branch": 3, "at": "q = (0, 1/11, 0)", "equivalent_wavevectors": 2, "frequency_cm-1": 36, "speed_km_per_s": 5.0, "lifetime_ps": 14, "percent_of_heat": 2.8}, {"branch": 3, "at": "q = (0, 1/11, 1/7)", "equivalent_wavevectors": 4, "frequency_cm-1": 50, "speed_km_per_s": 5.3, "lifetime_ps": 6.2, "percent_of_heat": 2.3}, {"branch": 3, "at": "q = (0, 0, 1/7)", "equivalent_wavevectors": 2, "frequency_cm-1": 31, "speed_km_per_s": 5.2, "lifetime_ps": 13, "percent_of_heat": 2.3}, {"branch": 3, "at": "q = (1/3, 0, 0)", "equivalent_wavevectors": 2, "frequency_cm-1": 39, "speed_km_per_s": 4.8, "lifetime_ps": 10, "percent_of_heat": 2.1}, {"branch": 1, "at": "q = (0, 1/11, 1/7)", "equivalent_wavevectors": 4, "frequency_cm-1": 24, "speed_km_per_s": 2.6, "lifetime_ps": 21, "percent_of_heat": 1.9}, {"branch": 2, "at": "q = (0, 0, 1/7)", "equivalent_wavevectors": 2, "frequency_cm-1": 20, "speed_km_per_s": 3.3, "lifetime_ps": 26, "percent_of_heat": 1.8}, {"branch": 2, "at": "q = (0, 1/11, 0)", "equivalent_wavevectors": 2, "frequency_cm-1": 23, "speed_km_per_s": 3.3, "lifetime_ps": 17, "percent_of_heat": 1.6}, {"branch": 1, "at": "q = (0, 0, 1/7)", "equivalent_wavevectors": 2, "frequency_cm-1": 15, "speed_km_per_s": 3.0, "lifetime_ps": 23, "percent_of_heat": 1.3}], "heat_capacity_weighted_anharmonic_linewidth_percent_of_frequency": 4.6, "cubic_forces_at_classical_thermal_displacements_percent_of_harmonic": 23, "four_phonon_percent_of_heat_carrying_phonons_scattering": 13, "tunnelling_percent_of_conductivity": 22}, "structure": {"cell": {"a": 14.557, "b": 4.386, "c": 8.491, "beta": 107.18}, "sites": [["La", "8f", 0.1708, 0.0065, 0.0853], ["Se", "4e", 0, 0.4542, 0.25], ["O", "8f", 0.001, 0.2301, 0.4067], ["O", "8f", 0.0985, 0.3397, 0.7982], ["O", "8f", 0.2463, 0.4811, 0.6232]], "relaxed_in": "r²SCAN", "starting_structure": "a calculated one from the Open Quantum Materials Database"}, "ground_state": {"method": "r²SCAN", "program": "dft", "energy_above_hull_meV_per_atom": 0, "magnetic_order": "none"}, "notes_on_the_results": {"notes": ["The direction of the lowest principal value lies along the normal to b and c.", "The conductivity would be 17% higher without four-phonon scattering, and unchanged in the relaxation-time approximation.", "Our own correction for the longest sound waves, which phono3py's mesh samples poorly, gives 9% of the conductivity.", "The grains' walls are taken to scatter every phonon. The conductivity in grains includes 0.45 W/(m K) of tunnelling, which was calculated again with the walls' scattering added to the modes' widths. The values by axis within one grain include tunnelling.", "Tunnelling isn't calculated again for the mean values without four-phonon scattering and with one isotope of each element, but is held at 0.44 W/(m K).", "By the fitted force constants, the lowest optical mode at Γ is 85 cm⁻¹, with 71% of its kinetic energy on La, 18% on O and 11% on Se; and the lowest mode of the waves that double the cell, at the zone-boundary point q = (1, 0, 0), is 50 cm⁻¹, moving the atoms mostly along b, with 89% of its kinetic energy on La and 10% on O. A mode can be low because its atoms are heavy, so these shares needn't show which atom is held most loosely.", "At 600 K its phonons are strongly damped. Heat then also shifts their frequencies, which is left out, and can change the value by a third or more.", "A separate calculation of its harmonic spectrum, by frozen waves, found no imaginary mode at its own wavevectors."]}, "run_times": {"this_property": ["Drawing of randomly displaced supercells: 2 s on 4 vCPUs (AMD EPYC).", "r²SCAN single point, 68 runs: from 8 s (72 atoms, 4 k-points) to 24 s (90 atoms, 2×2×2 k-mesh) on 16 vCPUs (AMD EPYC), summing to 15 min.", "r²SCAN single point, 14 runs: from 21 s (54 atoms, 6 k-points) to 29 s (90 atoms, 2 k-points) on 4 vCPUs (AMD EPYC), summing to 5.7 min.", "r²SCAN DFPT permittivity and Born charges with their ground state (18 atoms, 36 k-points, further k-points of its own for the field's response): 15 s on 16 vCPUs (AMD EPYC).", "phono3py and FourPhonon, phonon Boltzmann transport with three-phonon scattering and randomly sampled four-phonon processes, after a fit of force constants to given forces (18 atoms, 462 three-phonon q-points): 8.5 min on 16 vCPUs (AMD EPYC).", "Together these used 6.6 vCPU-hours."]}}